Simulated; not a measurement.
{"material": "amorphous As₃₅Ge₃₄S₃₁", "family": "infrared chalcogenide glasses", "design": {"base": "S", "second": "Ge", "second_percent": 34, "third": "As", "third_percent": 35, "fourth": null, "fourth_percent": 0}, "nominal_atomic_percent": {"As": 35.0, "Ge": 34.0, "S": 31.0}, "method": "One cell of this glass, which learned potentials quenched from the melt and DFT then relaxed. One cell's values scatter about the glass's. The melts were cooled under a load, which was chosen to bring six trial glasses near their measured densities. So fast a quench leaves more disorder than a real glass has, and the composition may really crystallise or unmix. VASP then calculated the cells in r²SCAN+rVV10 at one k-point, without spin. A cell counts as relaxed if no force is over 0.15 eV/Å. A learned potential proposes how the ions follow a strain or a field, and directions in which it slides are pinned. That can leave one cell's modulus a fifth too high. The moduli are Voigt's averages, an upper bound. Neighbours are counted within 0.4 Å of the sum of their covalent radii but not across four-membered rings, and their means are over the atoms. The mean bond length averages each kind of bond's median. The formation energy is from the elements' crystals and molecules, whose runs had their own cutoff and k-meshes, with no correction. The electrons' responses are plain r²SCAN's. The spectrum is of independent electrons on a finer mesh, with the empty bands raised by HSE06's shift. Tauc's line is fitted where α is 100,000 to 400,000 per cm. The index is at 1550 nm, from that spectrum alone. The index leaves out the defects' absorption, below the Tauc gap or under 0.25 eV in r²SCAN. A nearly gapless cell's index can be a fifth from the others'.", "check_against_measurements": {"summary": "Against measurements on chalcogenide films and glasses, this method's mean error, and its root-mean-square error in a change, were: density 3% low and 4% (32 cases, and 1 with no value); Young's modulus 14% low and 20% (32 cases); index 7% high and 11% (18 cases); dielectric constant κ 4% high and 24% (8 cases, and 2 with no value); Tauc gap 22% low and 29% (27 cases). Over amorphous materials of all sorts, they were 1% high and 2% for 50 bond lengths, and 1% high and 13% for 53 coordination numbers. Between like materials the Tauc gap did no better than predicting no change. There were too few cases to judge dielectric constant κ. No formation energy or thermal conductivity was compared.", "properties": {"density": {"bar": "met", "least_change_taken_as_resolved": "10%"}, "Young's modulus": {"bar": "missed, with an error in a change of 20%, against a bar of 13% and 44% for predicting no change", "least_change_taken_as_resolved": "22%"}, "refractive index": {"bar": "missed, with an error in a change of 11%, against a bar of 3.5% and 22% for predicting no change", "least_change_taken_as_resolved": "13%"}, "mean bond length": {"bar": "missed, with an error in a change of 2.7% among films, against a bar of 2% and 22% for predicting no change", "least_change_taken_as_resolved": "4%"}, "mean coordination number": {"bar": "missed, with an error in a change of 13% (15% among films), against a bar of 10% and 69% for predicting no change", "least_change_taken_as_resolved": "17%"}}, "failed": {"Tauc gap, between like materials": "an error in a change of 29%, against a bar of 9% and 24% for predicting no change"}}, "atoms_in_the_cell": {"As": 36, "Ge": 35, "S": 32}, "density_g_per_cm3": 4.07, "youngs_modulus_gpa": 38.412, "mean_coordination": 3.029, "mean_bond_length_angstrom": 2.395, "formation_energy_ev_per_atom": -0.078, "bulk_modulus_gpa": 26.658, "shear_modulus_gpa": 15.245, "failures": [], "structure_from_the_learned_potential": {"cubic_cell_side_angstrom": 13.681, "positions_angstrom": {"As": [[2.808, 5.564, 2.886], [0.599, 8.426, 12.862], [6.69, 4.092, 10.435], [0.478, 1.495, 1.591], [5.421, 2.478, 4.781], [1.407, 1.777, 11.626], [13.055, 7.086, 7.326], [3.74, 1.035, 9.328], [2.686, 12.321, 3.357], [11.037, 12.935, 7.716], [2.437, 11.855, 11.934], [8.502, 0.363, 10.842], [6.716, 5.789, 12.248], [6.625, 12.606, 10.061], [3.292, 1.972, 3.769], [7.765, 9.321, 10.557], [4.961, 0.31, 11.324], [11.589, 8.671, 10.7], [11.007, 1.695, 7.903], [13.436, 13.194, 7.084], [1.707, 13.451, 10.073], [8.568, 7.065, 11.246], [10.271, 12.593, 5.359], [2.906, 0.108, 5.353], [13.226, 1.0, 13.064], [5.021, 6.301, 3.706], [1.779, 7.036, 8.891], [1.754, 9.605, 10.952], [8.603, 4.259, 3.184], [9.131, 4.066, 9.999], [5.12, 12.705, 5.723], [10.119, 0.615, 2.073], [12.25, 5.998, 5.37], [5.959, 13.431, 1.754], [3.604, 0.419, 1.824], [9.878, 10.491, 10.833]], "Ge": [[9.659, 5.64, 8.121], [3.826, 7.779, 7.731], [6.478, 0.4, 4.09], [2.073, 4.675, 8.199], [6.718, 1.865, 0.573], [4.846, 7.139, 11.406], [13.306, 10.301, 10.003], [7.76, 6.734, 7.065], [11.634, 4.723, 0.522], [8.926, 2.597, 1.363], [3.73, 9.811, 6.183], [6.107, 4.123, 3.141], [12.06, 2.027, 2.707], [0.586, 5.985, 12.122], [8.785, 1.865, 8.926], [0.379, 12.927, 2.653], [7.59, 9.452, 4.759], [0.401, 10.959, 7.707], [7.596, 9.636, 1.841], [6.78, 1.915, 11.741], [2.82, 8.114, 0.223], [11.046, 7.654, 8.555], [9.382, 7.935, 13.413], [8.047, 8.944, 8.132], [11.438, 7.861, 3.648], [10.039, 10.403, 13.399], [2.741, 6.011, 10.909], [13.529, 9.142, 6.196], [8.973, 0.708, 4.252], [0.237, 12.372, 12.91], [5.637, 0.012, 8.017], [4.531, 5.946, 6.142], [1.685, 7.738, 3.204], [12.602, 13.237, 4.758], [13.525, 3.034, 10.117]], "S": [[11.731, 4.241, 2.694], [8.092, 7.267, 4.915], [3.351, 4.081, 9.979], [2.965, 4.333, 6.208], [10.855, 4.659, 6.488], [10.117, 9.284, 7.332], [8.944, 2.874, 4.903], [5.351, 7.983, 9.372], [9.146, 10.285, 3.372], [12.839, 5.207, 10.54], [0.461, 3.16, 7.982], [4.615, 8.884, 12.81], [10.03, 3.452, 13.266], [13.384, 11.356, 1.172], [11.339, 6.873, 0.179], [7.719, 10.881, 0.046], [12.482, 12.006, 11.216], [2.816, 9.302, 2.087], [13.38, 7.431, 2.378], [5.351, 3.573, 1.079], [7.034, 1.723, 7.526], [11.739, 1.682, 10.053], [7.039, 10.399, 6.72], [2.626, 11.064, 7.863], [3.245, 5.952, 0.7], [7.835, 7.478, 1.327], [1.863, 8.312, 5.401], [12.711, 1.822, 4.817], [0.174, 4.486, 0.067], [12.291, 9.853, 4.571], [6.343, 5.043, 7.116], [5.905, 9.798, 3.325]]}}, "structure_relaxed_by_dft": {"cubic_cell_side_angstrom": 13.673, "positions_angstrom": {"As": [[2.742, 5.58, 2.859], [0.617, 8.482, 12.824], [6.644, 4.013, 10.357], [0.514, 1.539, 1.586], [5.425, 2.502, 4.741], [1.409, 1.8, 11.666], [13.077, 7.286, 7.393], [3.706, 1.062, 9.296], [2.681, 12.351, 3.407], [11.052, 12.849, 7.739], [2.435, 11.843, 11.958], [8.401, 0.233, 10.884], [6.631, 5.741, 12.168], [6.483, 12.515, 10.077], [3.313, 2.001, 3.714], [7.726, 9.258, 10.533], [4.88, 0.321, 11.323], [11.616, 8.683, 10.758], [10.941, 1.616, 7.946], [13.438, 13.254, 7.117], [1.679, 13.464, 10.085], [8.511, 6.98, 11.152], [10.291, 12.605, 5.372], [2.921, 0.206, 5.377], [13.199, 1.02, 13.089], [4.972, 6.322, 3.682], [1.691, 6.885, 8.713], [1.796, 9.622, 10.912], [8.589, 4.327, 3.165], [9.111, 3.978, 10.047], [5.117, 12.719, 5.7], [10.107, 0.66, 2.116], [12.602, 5.833, 5.59], [5.988, 13.414, 1.752], [3.617, 0.382, 1.795], [9.852, 10.445, 10.792]], "Ge": [[9.705, 5.504, 8.103], [3.742, 7.751, 7.589], [6.512, 0.418, 4.102], [2.028, 4.524, 8.124], [6.707, 1.882, 0.571], [4.796, 7.147, 11.294], [13.32, 10.311, 9.996], [7.785, 6.645, 7.063], [11.606, 4.788, 0.549], [8.899, 2.631, 1.388], [3.797, 9.817, 6.093], [6.098, 4.153, 3.107], [12.072, 2.081, 2.728], [0.498, 6.028, 12.073], [8.733, 1.76, 8.984], [0.386, 12.972, 2.684], [7.633, 9.404, 4.74], [0.516, 11.057, 7.752], [7.626, 9.64, 1.81], [6.736, 1.882, 11.745], [2.853, 8.131, 0.184], [11.012, 7.546, 8.693], [9.31, 7.932, 13.315], [8.024, 8.855, 8.123], [11.546, 7.734, 3.892], [10.026, 10.385, 13.342], [2.651, 6.007, 10.892], [13.641, 9.309, 6.176], [8.973, 0.766, 4.33], [0.221, 12.368, 12.935], [5.604, 13.655, 8.016], [4.5, 5.87, 6.094], [1.692, 7.806, 3.132], [12.618, 13.282, 4.776], [13.476, 2.975, 10.135]], "S": [[11.736, 4.306, 2.732], [8.01, 7.195, 4.889], [3.349, 4.11, 9.916], [2.957, 4.215, 6.146], [11.1, 4.542, 6.578], [10.151, 9.152, 7.368], [8.931, 2.972, 4.93], [5.174, 8.133, 9.293], [9.261, 10.108, 3.339], [12.776, 5.159, 10.481], [0.442, 2.98, 7.987], [4.642, 8.884, 12.734], [10.022, 3.506, 13.279], [13.34, 11.394, 1.225], [11.288, 6.946, 0.205], [7.742, 10.957, 0.064], [12.479, 12.022, 11.202], [2.864, 9.358, 2.03], [13.331, 7.531, 2.388], [5.309, 3.58, 1.043], [7.056, 1.646, 7.504], [11.664, 1.659, 10.111], [7.093, 10.365, 6.699], [2.751, 11.147, 7.738], [3.226, 5.956, 0.673], [7.745, 7.473, 1.229], [1.892, 8.358, 5.339], [12.703, 1.875, 4.854], [0.146, 4.551, 0.064], [12.238, 9.877, 4.646], [6.302, 4.989, 7.123], [5.969, 9.888, 3.316]]}}, "run_times": ["melt and quench on a learned NEP in LAMMPS, and an anneal on PET-MAD-S 1.6, 6 runs (97 to 103 atoms): 953 to 1,072 s each on 4 vCPUs (Intel Xeon).", "r²SCAN+rVV10 relaxation in VASP, 6 runs (97 to 103 atoms): 310 to 1,764 s each on 16 vCPUs (AMD EPYC, Intel Xeon).", "r²SCAN response to a field in VASP, 4 runs (97 to 103 atoms): 1,531 to 4,398 s each on 16 vCPUs (AMD EPYC, Intel Xeon).", "r²SCAN+rVV10 force constants in VASP, 4 runs (97 to 103 atoms): 388 to 779 s each on 16 vCPUs (AMD EPYC, Intel Xeon).", "r²SCAN+rVV10 elastic constants in VASP, 6 runs (97 to 103 atoms): 650 to 1,581 s each on 16 vCPUs (AMD EPYC, Intel Xeon).", "HSE06 levels in VASP, 4 runs (97 to 103 atoms): 118 to 196 s each on 16 vCPUs (AMD EPYC, Intel Xeon).", "r²SCAN optical spectrum in VASP, 4 runs (97 to 103 atoms): 348 to 687 s each on 16 vCPUs (AMD EPYC, Intel Xeon)."]}